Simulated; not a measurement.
{"material": "amorphous Zr₀.₆Ti₀.₄O₂ on GaN", "family": "amorphous insulators on GaN and silicon carbide", "design": {"channel": "GaN", "host": "Zr", "guest": "Ti", "share": 0.4, "nitrogen": 0}, "what": "one cell of amorphous Zr₀.₆Ti₀.₄O₂", "formula": "Ti14Zr21O70", "method": "Quenched from the melt with the learned potential PET-MAD, which also gave the vibrations, and relaxed with its cell in r²SCAN (our DFT code). The gap with vibrations is from one snapshot, so its difference from the gap at rest is noisy. A gap is at Γ. It passes over one filled level for every 20 anions, and up to as many empty ones that are spread over fewer than ten atoms. The optical permittivity is from r²SCAN in VASP.", "check_against_measurements": {"summary": "Barriers for holes were compared with 18 photoemission values from three groups, mostly of simple oxides on GaN. A change of insulator within one group's values was 0.63 eV off, against 1.03 eV for predicting no change, but among the metal oxides alone it was hardly better than predicting no change. Barriers for electrons failed the same check (1.6 eV off, no better than no change), and oxynitrides, the interface's own dipole and the other properties are unchecked.", "properties": {"barrier for holes": {"bar": "missed, with an error in a change of 0.63 eV, where 0.5 was allowed and predicting no change gives 1.03", "least_change_taken_as_resolved": "0.65 eV"}}, "failed": {"barrier for electrons": "an error in a change of 1.63 eV, against a bar of 0.50 and 1.60 for predicting no change"}}, "known_limit": "Against 12 measured cases on GaN and SiC, ten of this method's conduction edges were within about 0.8 eV, as often high as low. MgO's was about 3 eV too low, and that of an oxide of Al and Ti 1.5 eV too high. So a change in the barrier for electrons between insulators was no better than predicting none.", "caveats": ["By our own rule, a cell is partly crystallised if its cations' strongest Bragg peak is over half a perfect crystal's. Glassy ones have 0.15 to 0.4 of it, and some lie between.", "The hybrid's gaps of these glasses can miss those of real films by about 2 eV either way. Silica's is 9.9 eV against a measured 8.9 (Afanas'ev and Stesmans, 2000), and MgO's barriers on GaN are 2.3 eV for holes and 0.1 for electrons, against a measured 1.2 and 2.8 (Supardan and colleagues, 2019)."], "quench_ps": 13.8, "partly_crystallised": false, "density_g_cm3": 4.767, "optical_permittivity_zz": 4.795, "gap_ev": {"r2scan": 3.416, "hse06": 4.624, "dielectric_dependent_pbe0": 4.989, "dielectric_dependent_pbe0_with_vibrations": 4.787}, "cations": {"Ti": {"anions_around": 5.786, "median_bond_angstrom": 1.944}, "Zr": {"anions_around": 6.714, "median_bond_angstrom": 2.135}}, "largest_force_left_ev_angstrom": 0.032, "structure_from_learned_potential": {"lattice_angstrom": [[10.909, 0.0, 0.0], [0.0, 10.909, 0.0], [0.0, 0.0, 10.909]], "sites_fractional": [["O", 0.6766, 0.139, 0.3595], ["O", 0.8758, 0.6689, 0.455], ["O", 0.82, 0.9618, 0.381], ["O", 0.394, 0.1773, 0.0795], ["O", 0.3522, 0.0457, 0.7477], ["O", 0.2377, 0.3209, 0.363], ["O", 0.4223, 0.6667, 0.6642], ["Zr", 0.3948, 0.2487, 0.4659], ["Zr", 0.1245, 0.9626, 0.2177], ["O", 0.8761, 0.4639, 0.9778], ["Zr", 0.964, 0.872, 0.4656], ["O", 0.4021, 0.6068, 0.2791], ["O", 0.7489, 0.8099, 0.9095], ["Zr", 0.2569, 0.5137, 0.3995], ["Zr", 0.612, 0.0453, 0.5158], ["O", 0.5479, 0.7724, 0.8221], ["Ti", 0.5507, 0.596, 0.7486], ["O", 0.1855, 0.5974, 0.0152], ["O", 0.0624, 0.33, 0.1228], ["O", 0.5387, 0.2024, 0.8272], ["Ti", 0.7081, 0.4896, 0.0244], ["Ti", 0.851, 0.1326, 0.3853], ["Zr", 0.9164, 0.1105, 0.7035], ["O", 0.1114, 0.4705, 0.7885], ["O", 0.9422, 0.686, 0.0904], ["O", 0.6332, 0.6729, 0.3366], ["Zr", 0.9112, 0.8469, 0.9987], ["O", 0.5581, 0.933, 0.6582], ["O", 0.8677, 0.4843, 0.6118], ["O", 0.5949, 0.912, 0.3743], ["Ti", 0.9697, 0.1681, 0.1049], ["O", 0.821, 0.2881, 0.755], ["O", 0.4256, 0.4471, 0.4553], ["O", 0.314, 0.248, 0.8604], ["Zr", 0.2522, 0.5746, 0.725], ["O", 0.8348, 0.1409, 0.2073], ["Ti", 0.901, 0.4809, 0.4324], ["O", 0.3618, 0.4013, 0.1153], ["O", 0.0627, 0.4445, 0.4436], ["Ti", 0.6948, 0.8932, 0.7648], ["O", 0.2317, 0.7461, 0.7892], ["O", 0.0479, 0.2536, 0.6634], ["O", 0.3616, 0.8376, 0.37], ["Zr", 0.6967, 0.1653, 0.9255], ["Zr", 0.0314, 0.5186, 0.11], ["Ti", 0.3213, 0.5602, 0.124], ["Ti", 0.2494, 0.7732, 0.9867], ["O", 0.334, 0.3225, 0.6397], ["O", 0.5898, 0.4227, 0.7059], ["O", 0.6175, 0.4363, 0.1777], ["Zr", 0.5954, 0.7603, 0.0075], ["O", 0.887, 0.2992, 0.45], ["Zr", 0.678, 0.003, 0.2252], ["Zr", 0.2204, 0.1771, 0.7181], ["O", 0.0299, 0.1536, 0.3133], ["O", 0.0878, 0.8214, 0.9356], ["O", 0.1294, 0.9302, 0.4049], ["O", 0.7467, 0.0551, 0.7787], ["O", 0.9737, 0.9843, 0.1033], ["O", 0.407, 0.6787, 0.0325], ["O", 0.7084, 0.4438, 0.4431], ["O", 0.6235, 0.1447, 0.1081], ["Zr", 0.7179, 0.3282, 0.5951], ["Ti", 0.4446, 0.3376, 0.7689], ["O", 0.9262, 0.9248, 0.8162], ["O", 0.638, 0.3379, 0.9837], ["O", 0.9004, 0.524, 0.2604], ["O", 0.2232, 0.8337, 0.1356], ["O", 0.9799, 0.8113, 0.2894], ["O", 0.587, 0.9958, 0.9317], ["Ti", 0.0766, 0.867, 0.7657], ["Zr", 0.9352, 0.4503, 0.789], ["O", 0.4372, 0.0658, 0.4603], ["O", 0.5308, 0.8657, 0.1565], ["O", 0.4801, 0.2785, 0.2934], ["O", 0.7706, 0.862, 0.1456], ["O", 0.7032, 0.6421, 0.1101], ["O", 0.9724, 0.0645, 0.5274], ["Zr", 0.4193, 0.0797, 0.9199], ["O", 0.1437, 0.115, 0.0851], ["O", 0.6209, 0.5758, 0.9125], ["Zr", 0.0794, 0.2495, 0.4637], ["O", 0.2779, 0.8888, 0.5923], ["Zr", 0.8294, 0.7057, 0.2528], ["O", 0.1023, 0.0336, 0.7444], ["O", 0.9013, 0.6329, 0.7841], ["O", 0.8866, 0.1748, 0.9627], ["O", 0.2664, 0.0784, 0.2817], ["O", 0.2136, 0.5923, 0.5514], ["Zr", 0.3941, 0.8534, 0.7306], ["Ti", 0.5013, 0.7885, 0.3028], ["Zr", 0.5658, 0.4992, 0.3423], ["Ti", 0.8386, 0.6747, 0.6364], ["O", 0.3522, 0.8974, 0.9225], ["Ti", 0.2907, 0.9678, 0.4508], ["O", 0.3975, 0.4914, 0.8191], ["O", 0.2316, 0.147, 0.5269], ["O", 0.5574, 0.2326, 0.5623], ["O", 0.6778, 0.6405, 0.6521], ["O", 0.1751, 0.5448, 0.2341], ["Ti", 0.5269, 0.2861, 0.1358], ["O", 0.7705, 0.1419, 0.5692], ["Zr", 0.2448, 0.234, 0.179], ["O", 0.0193, 0.7894, 0.6275], ["O", 0.7891, 0.8494, 0.6301]]}, "structure_after_r2scan": {"lattice_angstrom": [[11.004, -0.183, 0.289], [-0.183, 10.257, 0.069], [0.289, 0.069, 11.449]], "sites_fractional": [["O", 0.6821, 0.1528, 0.3593], ["O", 0.8831, 0.6717, 0.4772], ["O", 0.8061, 0.9556, 0.3838], ["O", 0.4083, 0.157, 0.0871], ["O", 0.3446, 0.0563, 0.7452], ["O", 0.2434, 0.3308, 0.3674], ["O", 0.4337, 0.6626, 0.663], ["Zr", 0.385, 0.261, 0.481], ["Zr", 0.1139, 0.9617, 0.2242], ["O", 0.8419, 0.4537, 0.9375], ["Zr", 0.9516, 0.8681, 0.4634], ["O", 0.4262, 0.5941, 0.2585], ["O", 0.7453, 0.8174, 0.904], ["Zr", 0.2711, 0.546, 0.3971], ["Zr", 0.5986, 0.0504, 0.5057], ["O", 0.5363, 0.7856, 0.8214], ["Ti", 0.5513, 0.603, 0.7584], ["O", 0.1879, 0.59, 0.0194], ["O", 0.01, 0.3521, 0.1029], ["O", 0.5416, 0.1922, 0.8163], ["Ti", 0.6995, 0.4954, 0.0106], ["Ti", 0.8539, 0.1348, 0.3852], ["Zr", 0.9016, 0.0836, 0.6927], ["O", 0.1339, 0.4127, 0.786], ["O", 0.9355, 0.6878, 0.0803], ["O", 0.6431, 0.6699, 0.3247], ["Zr", 0.9107, 0.8573, 0.9821], ["O", 0.5628, 0.9242, 0.644], ["O", 0.8632, 0.4812, 0.6231], ["O", 0.5747, 0.9159, 0.3708], ["Ti", 0.965, 0.1709, 0.0963], ["O", 0.8042, 0.2704, 0.76], ["O", 0.4283, 0.4642, 0.4525], ["O", 0.3158, 0.2516, 0.8717], ["Zr", 0.265, 0.5525, 0.7215], ["O", 0.8475, 0.1386, 0.2136], ["Ti", 0.8986, 0.4946, 0.4319], ["O", 0.3707, 0.3953, 0.1122], ["O", 0.059, 0.4616, 0.4367], ["Ti", 0.6915, 0.8655, 0.7442], ["O", 0.2326, 0.7327, 0.783], ["O", 0.0194, 0.2579, 0.663], ["O", 0.3509, 0.7752, 0.3877], ["Zr", 0.6948, 0.1607, 0.9178], ["Zr", 0.0393, 0.5345, 0.1313], ["Ti", 0.3286, 0.5605, 0.1212], ["Ti", 0.2364, 0.772, 0.9831], ["O", 0.3482, 0.3428, 0.6584], ["O", 0.5953, 0.4315, 0.7081], ["O", 0.6431, 0.4248, 0.1744], ["Zr", 0.5871, 0.7801, 1.0], ["O", 0.8821, 0.3024, 0.4579], ["Zr", 0.6797, 0.0127, 0.2289], ["Zr", 0.2037, 0.2079, 0.7297], ["O", 0.0313, 0.1537, 0.3287], ["O", 0.0889, 0.8224, 0.9233], ["O", 0.1292, 0.9043, 0.4061], ["O", 0.7399, 0.0335, 0.7854], ["O", 0.9948, 0.9842, 0.0883], ["O", 0.4024, 0.6911, 0.0307], ["O", 0.7097, 0.4509, 0.4484], ["O", 0.6453, 0.152, 0.1103], ["Zr", 0.7182, 0.3279, 0.6002], ["Ti", 0.4504, 0.3379, 0.7842], ["O", 0.9351, 0.9113, 0.806], ["O", 0.6045, 0.3373, 0.9762], ["O", 0.8987, 0.5406, 0.2715], ["O", 0.2084, 0.8382, 0.1262], ["O", 0.9688, 0.8207, 0.2833], ["O", 0.5729, 0.9981, 0.9538], ["Ti", 0.0893, 0.8591, 0.7528], ["Zr", 0.944, 0.4205, 0.7802], ["O", 0.4156, 0.0635, 0.4723], ["O", 0.5352, 0.8614, 0.1661], ["O", 0.4744, 0.2826, 0.2926], ["O", 0.7775, 0.8843, 0.1342], ["O", 0.6968, 0.6536, 0.0974], ["O", 0.9673, 0.0654, 0.5206], ["Zr", 0.4098, 0.0827, 0.919], ["O", 0.1461, 0.1479, 0.1201], ["O", 0.6061, 0.5877, 0.9166], ["Zr", 0.0738, 0.2583, 0.4702], ["O", 0.2669, 0.8825, 0.5952], ["Zr", 0.8165, 0.7175, 0.2292], ["O", 0.1007, 0.0405, 0.7354], ["O", 0.9575, 0.6199, 0.7745], ["O", 0.8759, 0.1536, 0.9663], ["O", 0.2738, 0.0536, 0.2935], ["O", 0.2208, 0.5722, 0.5595], ["Zr", 0.389, 0.8632, 0.7236], ["Ti", 0.5043, 0.7718, 0.3005], ["Zr", 0.5775, 0.474, 0.3377], ["Ti", 0.8731, 0.6736, 0.6522], ["O", 0.3425, 0.8974, 0.9106], ["Ti", 0.2893, 0.9307, 0.4455], ["O", 0.406, 0.5013, 0.8321], ["O", 0.2197, 0.1827, 0.5499], ["O", 0.5542, 0.2439, 0.5482], ["O", 0.7082, 0.6745, 0.7024], ["O", 0.1875, 0.5554, 0.2365], ["Ti", 0.5378, 0.2838, 0.1299], ["O", 0.7563, 0.1324, 0.5733], ["Zr", 0.2793, 0.2235, 0.2063], ["O", 0.0258, 0.7911, 0.6193], ["O", 0.8157, 0.8723, 0.6224]]}, "run_times": ["r²SCAN and HSE06 on the channel's crystal in our DFT code (4 atoms): 11 s on 16 vCPUs (Intel Xeon).", "melt, quench and vibrations of the glass with PET-MAD, 6 runs (105 atoms): 2,204 to 2,506 s each on 4 vCPUs (AMD EPYC).", "r²SCAN relaxation of the glass in our DFT code, 6 runs (105 atoms): 229 to 558 s each on 16 vCPUs (AMD EPYC).", "levels of the glass in our DFT code, once with HSE06 and twice with dielectric-dependent PBE0, 6 runs (105 atoms): 241 to 384 s each on 16 vCPUs (AMD EPYC).", "melt and quench of the insulator on the channel with PET-MAD, 10 runs (282 atoms): 758 to 1,678 s each on 16 vCPUs (AMD EPYC, Intel Xeon).", "r²SCAN relaxation of the stack in our DFT code, 10 runs (372 atoms): 337 to 527 s each on 16 vCPUs (AMD EPYC, Intel Xeon)."]}